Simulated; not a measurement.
{"formula": "CuFeSe2", "space_group": "P-42m", "property": "relaxed structure and ground state", "method": {"name": "LDA", "program": "dft", "in_general": "The crystal is relaxed with density functional theory in a plane-wave PAW code, using LDA, the local density approximation, with spin. DFT starts from a learned potential's guess (PET-MAD or PET-OMat) where that lies near the starting structure, and from the starting structure too where the guess goes far. A few collinear magnetic orders are tried wherever a moment survives, and the relaxation keeps the starting symmetry unless such an order lowers it. All this is at 0 K, for perfectly ordered crystals, without zero-point energy, spin–orbit coupling, a Hubbard U or long-range dispersion forces.", "caveats": ["The ground state's runs didn't search the filling of the open d or f shell, so a state of lower energy, perhaps with a gap, may have been missed.", "Its PAW files were made for PBE, and in tests two programs' LDA formation energies typically differed by 0.01 eV per atom, and by 0.02 in oxides.", "X-rays barely tell Cu from Fe. Here Fe is on two sites in equal numbers, as Mössbauer spectra show. The structure was published in P-42c, but lies within 0.1 Å of one in P-42m with half the cell."]}, "structure": {"cell": {"a": 5.315, "c": 5.269}, "sites": [["Cu", "2e", 0.5, 0, 0], ["Fe", "1a", 0, 0, 0], ["Fe", "1c", 0, 0, 0.5], ["Se", "4n", 0.251, 0.251, 0.2662]], "relaxed_in": "LDA", "starting_structure": "a guess, made by exchanging Cu and Fe in an entry of the Crystallography Open Database", "before_relaxation": {"space_group": "P-42c", "cell": {"a": 5.53, "c": 11.049}, "sites": [["Fe", "2a", 0, 0, 0.25], ["Fe", "2e", 0, 0, 0], ["Cu", "4m", 0, 0.5, 0.0001], ["Se", "8n", 0.2487, 0.2597, 0.1254]]}}, "values": {"volume_Å3_per_atom": 18.61, "density_g_per_cm3": 6.19, "formation_energy_eV_per_atom": -0.205, "band_gap_eV": 0.0, "magnetic_order": "antiferromagnetic", "net_spin_moment_μB_per_formula_unit": 0.0, "largest_atomic_spin_moment_μB": 2.14}, "notes_on_the_results": {"notes": ["Relaxed CuFeSe₂: space group P-42m, 8 atoms in the primitive cell, 18.61 Å³ per atom, 6.19 g/cm³", "The crystal began in space group P-42c with 16 atoms in the primitive cell, and ended within 0.03 Å of this higher symmetry.", "Neighbours: Cu has 4 Se at 2.34 Å and 2 Fe at 2.66 Å [CuSe₄ tetrahedron]. Fe1 has 4 Se at 2.35 Å, 2 Fe at 2.63 Å and 4 Cu at 2.66 Å [FeSe₄ tetrahedron]. Fe2 has 4 Se at 2.25 Å and 2 Fe at 2.63 Å [FeSe₄ tetrahedron, angles 107 to 114°]. Se has 2 Fe at 2.25 and 2.35 Å and 2 Cu at 2.34 Å. The shortest Cu–Cu distance is 3.76 Å.", "DFT ends in this structure both from the starting structure and from a learned potential's guess.", "Formation energy: −0.205 eV per atom, from fcc Cu (space group Fm-3m), hcp Fe (space group P6_3/mmc; LDA puts this form 160 meV per atom lower than bcc Fe) and trigonal Se (space group P3_121).", "Magnetism: antiferromagnetic, with no net moment. Spins are opposed in all of the Fe1–Fe2 pairs at 2.63 Å. The spins form alternating (112) layers, 2.2 Å apart. The moments within atomic spheres, whose radii are about 0.4 of each atom's shortest bond and so grow with it, are Fe2 ±2.04, Fe1 ±2.14 μB.", "This is the lowest state found from 17 collinear starts. On the structure relaxed from parallel spins, rougher runs with fewer k-points give the states these energies in meV per Fe, by the share of pairs that are opposed: this order (all of Fe1–Fe2 at 2.62 Å, none of Fe2–Fe2 at 5.24 Å, none of Fe1–Fe1 at 5.24 Å, all of Fe2–Fe2 at 5.26 Å and all of Fe1–Fe1 at 5.26 Å), −108; all of Fe1–Fe2 at 2.62 Å, none of Fe2–Fe2 at 5.24 Å, none of Fe1–Fe1 at 5.24 Å, half of Fe2–Fe2 at 5.26 Å and half of Fe1–Fe1 at 5.26 Å, −106; all of Fe1–Fe2 at 2.62 Å, none of Fe2–Fe2 at 5.24 Å, none of Fe1–Fe1 at 5.24 Å, none of Fe2–Fe2 at 5.26 Å and none of Fe1–Fe1 at 5.26 Å, −97; no moments, 0. With each relaxed and with the full k-points, this state lies 146 meV per Fe below the state without moments. The list leaves out further states, from −35 up.", "Band gap (LDA): none, or under 0.05 eV, as the valence and conduction bands touch or nearly do. The density of states at the Fermi level, averaged over about 0.1 eV, is 0.14 per eV per atom."]}, "run_times": {"this_calculation": ["The learned potential PET-OMat, first guess at the structure, which DFT may not use (16 atoms): 8 s on 4 vCPUs (Intel Xeon).", "LDA single point, 17 runs (16 atoms): from 11 s (128 k-points, light settings) to 55 s (128 k-points, spin-polarised, light settings) on 4 vCPUs (AMD EPYC), summing to 7.5 min.", "LDA single point, 16 runs (spin-polarised): from 16 s (16 atoms, 294 k-points) to 91 s (32 atoms, 150 k-points) on 16 vCPUs, summing to 13 min.", "LDA relaxation, 4 runs (16 atoms, spin-polarised): from 80 s (75 k-points, 6 steps) to 15 min (128 k-points, 11 steps) on 16 vCPUs, summing to 28 min.", "LDA relaxation, 8 runs (spin-polarised): from 24 s (16 atoms, 128 k-points, 5 steps) to 2.1 min (32 atoms, 64 k-points, 6 steps) on 16 vCPUs, summing to 7.0 min.", "LDA relaxation (16 atoms, 128 k-points, 7 steps): 57 s on 4 vCPUs (AMD EPYC).", "LDA single point, 3 runs (16 atoms, spin-polarised): from 64 s (36 k-points) to 89 s (128 k-points, light settings) on 4 vCPUs (AMD EPYC), summing to 4.0 min.", "LDA single point, 13 runs (spin-polarised): from 56 s to 24 min (both of those: 32 atoms, 64 k-points, light settings) on 16 vCPUs, summing to 62 min.", "LDA single point, with its SCF unconverged, 2 runs (16 atoms, 128 k-points, spin-polarised, light settings): 5.4 to 7.0 min each on 4 vCPUs (AMD EPYC).", "LDA single point with band energies, 3 runs (16 atoms, 300 k-points, spin-polarised): from 38 s (bands at 6 k-points) to 99 s (bands at 250 k-points) on 16 vCPUs, summing to 3.0 min.", "Together these used 32 vCPU-hours."]}}